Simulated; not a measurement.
{"material": "amorphous B₆₈Y₃₂ oxide", "nominal_atomic_percent": {"B": 27.2, "O": 60.0, "Y": 12.8}, "how_its_cells_were_made": "The learned potential PET-MAD-S 1.6 cooled 6 melts of about 100 atoms (starting temperature 3100 to 3800 K) at 84 to 100 K/ps, with its pressure corrected to DFT's, to 45% of their starting temperature, and then to 300 K in a few ps. VASP, in r²SCAN+rVV10 without spin, then relaxed each glass's atoms and volume at 0 K. Springs kept the hot anions from pairing. So fast a quench leaves more disorder than a real glass has, and the composition may really crystallise or unmix.", "cell": "Number 3 of 6. One cell's values scatter about the glass's.", "atoms_in_the_cell": {"B": 27, "O": 60, "Y": 13}, "structure": {"method": "A learned potential's quench, last relaxed in r²SCAN+rVV10 by our DFT code.", "cubic_cell_side_angstrom": 10.564, "positions_angstrom": {"B": [[2.58, 3.1, 6.01], [4.37, 9.38, 4.25], [6.15, 4.2, 2.54], [8.08, 9.36, 3.75], [0.89, 8.96, 6.34], [8.6, 1.3, 10.44], [6.6, 4.38, 0.23], [7.99, 9.83, 6.22], [0.2, 8.98, 9.68], [6.82, 8.5, 1.77], [10.53, 8.59, 3.96], [4.84, 3.5, 9.34], [4.91, 7.57, 9.8], [4.6, 5.58, 3.91], [2.05, 10.04, 8.23], [6.66, 6.77, 8.34], [5.28, 1.29, 9.65], [1.64, 4.74, 7.6], [4.99, 2.46, 6.31], [2.61, 4.25, 9.69], [0.03, 3.76, 5.91], [2.3, 7.29, 7.36], [2.76, 10.03, 3.24], [1.27, 4.75, 1.03], [8.77, 4.97, 9.8], [0.13, 2.53, 0.57], [9.38, 5.51, 4.51]], "O": [[5.76, 4.6, 1.28], [1.66, 0.15, 3.74], [8.65, 0.44, 6.26], [7.63, 8.1, 0.76], [3.27, 10.55, 8.39], [8.9, 6.22, 5.56], [1.09, 7.69, 6.78], [0.3, 3.78, 1.21], [1.52, 9.44, 9.37], [5.32, 9.02, 5.1], [5.78, 1.35, 6.32], [9.52, 9.2, 3.21], [5.51, 3.63, 6.8], [3.48, 7.9, 7.28], [7.85, 0.5, 0.66], [1.59, 4.0, 8.85], [2.73, 4.25, 6.72], [1.01, 1.56, 0.42], [10.24, 4.42, 4.61], [3.18, 8.7, 3.96], [8.88, 5.67, 3.22], [0.68, 7.67, 3.33], [1.35, 10.08, 7.0], [5.88, 5.0, 3.62], [2.52, 9.64, 1.84], [7.2, 9.41, 7.25], [7.56, 0.03, 3.51], [9.9, 8.68, 8.71], [8.56, 4.46, 8.57], [10.02, 1.64, 3.22], [7.92, 4.73, 0.37], [6.46, 6.48, 7.03], [5.35, 8.8, 9.34], [8.09, 8.94, 5.16], [9.56, 2.84, 6.23], [6.18, 0.69, 8.88], [0.13, 9.16, 5.24], [4.96, 0.98, 0.38], [3.92, 4.5, 9.25], [4.17, 0.04, 3.55], [3.89, 7.51, 0.14], [0.4, 4.77, 6.9], [7.35, 8.19, 3.07], [9.31, 2.36, 0.5], [6.16, 3.73, 9.67], [8.76, 1.1, 9.11], [1.02, 6.0, 1.43], [10.49, 8.91, 0.45], [3.67, 2.31, 5.78], [6.86, 3.04, 2.69], [4.43, 2.26, 9.09], [9.73, 5.91, 10.05], [7.79, 7.26, 8.79], [2.46, 4.39, 0.47], [5.54, 6.48, 9.18], [4.65, 6.22, 5.1], [2.17, 6.08, 8.01], [5.67, 9.2, 1.66], [1.29, 2.83, 5.61], [3.6, 5.57, 3.05]], "Y": [[5.07, 9.92, 7.16], [0.39, 0.09, 1.92], [7.7, 9.47, 9.47], [6.11, 0.79, 2.32], [3.72, 9.77, 0.03], [9.09, 3.42, 2.68], [2.65, 7.25, 2.21], [9.53, 7.09, 1.5], [7.78, 2.27, 7.45], [6.79, 7.06, 4.95], [9.62, 6.46, 7.79], [10.55, 1.03, 5.19], [4.45, 5.61, 7.2]]}}, "density": {"method": "The volume that VASP's r²SCAN+rVV10 gave after the learned potential's quench.", "known_error": "It was 4% from the measured density (root mean square) in 45 oxide glasses and dense films.", "g_per_cm3": 3.39}, "thermal_conductivity": {"method": "Calculated by the harmonic theory of Allen and Feldman, in r²SCAN+rVV10 without spin, by our plane-wave PAW DFT code. That relaxed the cell's atoms again at its volume, to 0.003 eV/Å, and found its force constants by perturbation theory, at 500 eV and Γ. They were interpolated to 4×4×4 wavevectors, with the long-ranged forces of the Born charges. A mode's diffusivity sums its couplings to the others by the heat flux, and we gave that sum's delta function a Gaussian's standard deviation of 1.6 meV, which is four spacings of the lower half of the modes. The modes have Bose–Einstein statistics, and the structure is frozen at every temperature. Anharmonicity, the long free paths of sound waves, any electrons' heat and a film's interfaces are left out.", "known_error": "It usually reads low, and it failed its check on films. For about 55 bulk oxide glasses at room temperature, it gave a median 0.8 of the measured value, and 0.65 to 1.1 for eight in ten. About a quarter of those were measured as diffusivities, which we multiplied by our own heat capacities. For 19 oxide and nitride films the median was 0.8 too, but that range was 0.5 to 1.6, and it predicted the changes between one laboratory's films no better than assuming none. In–Zn and In–Ga–Zn oxides read 0.45 to 0.75, and no oxide of Hf or Zr could be checked. Other temperatures are nearly unchecked, and the cold values can be much lower still, as Si₃N₄'s was at 100 K.", "at_300_k_w_per_m_k": 0.601, "along_x_y_and_z_at_300_k_w_per_m_k": [0.627, 0.587, 0.59], "by_temperature_w_per_m_k": {"100 K": 0.356, "150 K": 0.46, "200 K": 0.524, "250 K": 0.568, "300 K": 0.601, "400 K": 0.65, "500 K": 0.685, "600 K": 0.711}}, "dielectric_response": {"method": "Perturbation theory in r²SCAN+rVV10 by our DFT code, on a shifted 2×2×2 mesh, with the ions' part from the harmonic modes at Γ. One soft mode can dominate that part in a cell.", "known_error": "These weren't themselves checked against measurements. In 356 oxide cells both constants were a median 2% above those of a method in VASP, whose static constant erred by about 25% against measured oxides. That one was 1.6 to 1.8 times too high for five of nine films with much La or Zr, and only 0.4 to 0.6 of the four highest measured constants, those of Nb₂O₅, SrTa₂O₆, LaLuO₃ and a bismuth borate.", "electronic_dielectric_constant": 2.88, "static_dielectric_constant": 9.07, "mean_born_charges_e": {"B": 2.24, "O": -1.8, "Y": 3.66}}, "run_times": ["r²SCAN+rVV10 relaxation, perturbation theory with a field and Allen–Feldman sums in our DFT code (100 atoms): 393 s on 16 vCPUs (AMD EPYC)."]}